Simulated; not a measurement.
{"formula": "Sr2NiAgSn4", "space_group": "Amm2", "property": "electric field gradients and quadrupole couplings", "method": {"name": "r²SCAN", "program": "our DFT code", "known_error": "In our tests on 74 crystals, 83 quadrupole couplings of various elements lay typically 10% from the measured ones, and within 25% four times in five, though small ones can be far off."}, "notes": ["The gradients are for atoms at rest. Vzz is the tensor's principal value of largest size. A coupling is the size of eQVzz/h, for the isotope's tabulated quadrupole moment Q (Stone, IAEA, INDC(NDS)-0833, 2021). A site's number counts its element's sites in the structure's order.", "Spin–orbit coupling is left out, which can move the gradients at and beside Sn. In our tests it moved some heavy elements' by next to nothing, and Bi's in Bi₂Se₃ by over half.", "The gradient at Ni is less sure than the known error says. In our repeats of gradients over 0.3 × 10²¹ V/m² that passed our other checks, our DFT code's and VASP's sizes differed by over a quarter at 17 of 48 sites of Ni and 12 of 44 of Ir, against 4% of all others."], "caution": "Some of these results are doubtful; see the notes after them.", "structure": {"cell": {"a": 4.556, "b": 4.637, "c": 19.748}, "sites": [["Sr", "2a", 0, 0, 0], ["Sr", "2b", 0.5, 0, 0.2174], ["Ni", "2a", 0, 0, 0.7889], ["Ag", "2b", 0.5, 0, 0.4389], ["Sn", "2a", 0, 0, 0.3525], ["Sn", "2a", 0, 0, 0.6609], ["Sn", "2b", 0.5, 0, 0.5754], ["Sn", "2b", 0.5, 0, 0.8518]], "relaxed_in": "r²SCAN", "starting_structure": "a calculated one from the Open Quantum Materials Database"}, "values": {"sites": {"Sr1": {"Vzz_1e21_V_per_m2": 2.36, "asymmetry": 0.66, "isotope": "87Sr", "quadrupole_coupling_size_MHz": 17.4, "highest_NQR_line_MHz": 2.8}, "Sr2": {"Vzz_1e21_V_per_m2": 1.9, "asymmetry": 0.7, "isotope": "87Sr", "quadrupole_coupling_size_MHz": 14.0, "highest_NQR_line_MHz": 2.25}, "Ni": {"Vzz_1e21_V_per_m2": -2.31, "asymmetry": 0.89, "Vzz_axis": "along c (towards a neighbouring Sn)", "isotope": "61Ni", "quadrupole_coupling_size_MHz": 9.06, "highest_NQR_line_MHz": 5.09}, "Ag": {"Vzz_1e21_V_per_m2": -2.64, "asymmetry": 0.2}, "Sn1": {"Vzz_1e21_V_per_m2": -15.5, "asymmetry": 1.0}, "Sn2": {"Vzz_1e21_V_per_m2": 6.71, "asymmetry": 0.63}, "Sn3": {"Vzz_1e21_V_per_m2": 7.34, "asymmetry": 0.09}, "Sn4": {"Vzz_1e21_V_per_m2": 18.3, "asymmetry": 0.64}}}, "ground_state": {"method": "r²SCAN", "program": "our DFT code", "energy_above_hull_meV_per_atom": 11, "magnetic_order": "none"}, "notes_on_the_results": {"notes": ["At Ni, a coarser mesh of k-points changes the gradient by 8%.", "By Löwdin's projections, Ni's d orbitals hold 8.96 electrons, and dxy + dx²−y² − (dxz + dyz)/2 − dz² is −0.06, with z along the axis of Vzz. These counts move charge from anions to cations, so they compare only between sites with like neighbours, and to about 0.03 electron. A positive imbalance makes Vzz more positive, but uneven p orbitals, which aren't counted, often outweigh it.", "At Sr1, Sr2, Ag, Sn1, Sn2, Sn3 and Sn4, a coarser mesh of k-points may change the gradient by up to a quarter, or by 0.04 × 10²¹ V/m² where it is small.", "Where the asymmetry is near 1, Vzz's sign and axis say little."]}, "run_times": {"this_property": ["Our DFT code, r²SCAN single point with electric field gradients, 2 runs (8 atoms): 26 s (896 k-points) and 48 s (1,872 k-points) on 16 vCPUs (AMD EPYC).", "Our DFT code, r²SCAN single point (8 atoms, 432 k-points): 62 s on 4 vCPUs (AMD EPYC).", "Together these used 24 vCPU-minutes."]}}